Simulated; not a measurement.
{"formula": "Rb4PuO4", "space_group": "C2/m", "property": "orbital make-up of the electronic states", "method": {"name": "r²SCAN+rVV10, with Löwdin's projections of the states", "program": "our DFT code", "known_error": "In our tests on 61 crystals, our DFT code and VASP agreed within 0.05 eV on a centre and 1 point on a share nine times in ten, but another choice of orbitals often changes a share by 10 to 60% of itself, and typically moves a centre by 0.1 eV, or by 0.3 for an early metal's d and 0.7 for a metal's p."}, "notes": ["Our DFT code projects the states on free atoms' orbitals, made orthogonal by Löwdin's method, and our own script averages over energy, so counts and shares are approximate.", "A shell's centre is the mean energy of the middle 80% of its filled states, over all its element's atoms, and its marks are the means around their 10% and 90% points. Its count includes its share of the bonds, so a formally empty shell has one too.", "What a shell has below the lowest energy that is counted, as in the 2s bands of N, O and F, is left out, so its count can be short.", "Energies are from the Fermi level, and states are counted down to −12 eV, or −17 for Rb 4p. A shell may have gaps between its marks, so its centre is a mean and needn't be a level. Weight in a distant band can pull a mark far out, and the centre too.", "In reality the 5f states of Pu are much changed by spin–orbit coupling and by correlation, which are left out, so their figures are only a rough guide.", "Densities of states are of both spins, and are converged to about 5%, except beside narrow peaks and in dips. Those at the Fermi level are averaged over about 0.1 eV, so beside a steep edge they take in its tail.", "The empty d shell of Rb isn't projected on, though those of Ca, Sr and Ba are. So the other atoms' figures take in part of that weight, and can read up to about a fifth higher than they would beside one of those three.", "The d shell of Pu is wide enough to take in part of the neighbours' states, so its weight in the filled states and at the Fermi level can be too high.", "These states are calculated without spin–orbit coupling, which would split Rb 4p.", "The remaining notes are on the crystal's structure and ground state.", "A partly filled 5f shell has several states in r²SCAN, and a calculation can end in one that is up to 0.1 eV per atom above the lowest, with another gap and another ranking of the magnetic orders.", "r²SCAN+rVV10 can give a metal moments that are too large, or that the real one lacks, and can choose the wrong order."], "caution": "Some of these results are doubtful; see the notes after them.", "values": {"filled_shells": {"Rb 4p": {"electrons_per_atom": 5.9, "centre_eV": -12.52, "lower_mark_eV": -13.0, "upper_mark_eV": -12.1}, "Pu 6d": {"electrons_per_atom": 1.5, "centre_eV": -4.47, "lower_mark_eV": -5.1, "upper_mark_eV": -3.3}, "Pu 5f": {"electrons_per_atom": 4.8, "centre_eV": -2.45, "lower_mark_eV": -4.2, "upper_mark_eV": -1.1}, "O 2p": {"electrons_per_atom": 4.8, "centre_eV": -3.72, "lower_mark_eV": -5.0, "upper_mark_eV": -2.6}}, "states_at_the_fermi_level_per_eV_per_atom": 0.096, "mean_states_per_eV_per_atom_in_ranges_from_the_fermi_level": {"−1.5 to 0 eV": 0.22, "−0.3 to 0 eV": 0.11, "0 to 0.3 eV": 0.42, "0 to 1.5 eV": 0.48}, "shares_at_the_fermi_level_percent": {"Pu 5f": 11, "O 2p": 2, "the rest": 86}, "states_at_the_fermi_level_per_eV_per_atom_of_its_element": {"Pu 6d": 0.004, "Pu 5f": 0.094, "O 2p": 0.005}}, "structure": {"cell": {"a": 12.935, "b": 3.607, "c": 11.348, "beta": 109.68}, "sites": [["Rb", "4i", 0.2208, 0, 0.8507], ["Rb", "4i", 0.4279, 0, 0.6848], ["Pu", "2a", 0, 0, 0], ["O", "4i", 0.1195, 0, 0.1625], ["O", "4i", 0.422, 0, 0.0656]], "relaxed_in": "r²SCAN+rVV10", "starting_structure": "a calculated one from the Alexandria database"}, "ground_state": {"method": "r²SCAN+rVV10", "program": "our DFT code", "energy_above_hull_meV_per_atom": 2, "magnetic_order": "antiferromagnetic"}, "notes_on_the_results": {"notes": ["Within 1.5 eV of the Fermi level the density of states, per eV and atom and averaged over about 0.1 eV, is highest (0.99) at +1.05 eV. It stays above half of that from +0.93 to +1.23 eV. Within 1.5 eV of the Fermi level it is lowest (0.096) at the Fermi level.", "The rest of the states lies in shells that aren't named, such as most elements' outer s, or in no orbital, as between the atoms. At the Fermi level it is so large that the named shells are a poor description. Most metals' empty p shells aren't projected on, so their neighbours' counts and shares take in part of that weight.", "The remaining notes are on the crystal's structure and ground state.", "The ground state's moments on plutonium are the spins alone, without the orbital moments that spin–orbit coupling brings. The real moments on plutonium, and their order, may be quite different, or they may vanish.", "r²SCAN puts the filled 5f levels of plutonium too high and the empty ones too low, which can close a gap. Such salts are usually insulators, so the real crystal may well have a gap."]}, "run_times": {"this_property": ["Our DFT code, r²SCAN+rVV10 single point with density of states (18 atoms, 10×10×10 k-mesh, 19×19×19 k-mesh for the density of states, spin-polarised): 23 min on 16 vCPUs (Intel Xeon)."]}}